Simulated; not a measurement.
{"formula": "CaAu4Si", "space_group": "Cmcm", "property": "relaxed structure and formation energy", "method": {"name": "r²SCAN", "program": "dft", "known_error": "On alloys and other crystals with few anions or none in our tests, it missed measured formation enthalpies by 0.05 eV per atom and volumes by 1.5% on average. Its competing phases and elements may have used any of our builds. Put on one zero, their energies agreed within 0.13 meV per atom in nine of ten, but about one magnetic run in fifty ended in another state."}, "notes": ["A learned potential took the relaxation's first steps, and DFT finished it. No distortion of lower symmetry was looked for, except any that an order of spins or orbitals brings, so the crystal may be unstable against one.", "The values with spin–orbit coupling rest on a further run, with no atom moved. All the others leave it out.", "The hull is built from a list of measured and predicted phases of these elements, in the same method. Most of those were relaxed by a learned potential and then loosely by DFT, which in a few left the potential's cell as it was.", "In our tests the cohesive energies of 22 transition metals missed by 0.4 eV per atom on average, and a compound carries its elements' errors in proportion.", "The states at the Fermi level are averaged over about 0.1 eV.", "A label such as Au1 counts that element's sites, in the structure's order.", "The formation energy is relative to fcc Ca, fcc Au and diamond Si.", "Our list of phases has no other structure of this formula, so none was compared."], "structure": {"cell": {"a": 4.204, "b": 15.858, "c": 6.881}, "sites": [["Ca", "4c", 0, 0.3867, 0.25], ["Au", "4a", 0, 0, 0], ["Au", "4c", 0, 0.5737, 0.25], ["Au", "8f", 0, 0.1799, 0.0463], ["Si", "4c", 0, 0.7368, 0.25]], "relaxed_in": "r²SCAN", "before_relaxation": {"source": "a calculated one from the Alexandria database", "space_group": "Cmcm", "cell": {"a": 4.307, "b": 16.151, "c": 6.782}, "sites": [["Ca", "4c", 0, 0.3863, 0.25], ["Au", "4a", 0, 0, 0], ["Au", "4c", 0, 0.5723, 0.25], ["Au", "8f", 0, 0.1793, 0.0416], ["Si", "4c", 0, 0.7317, 0.25]]}}, "values": {"formation_energy_eV_per_atom": -0.387, "energy_above_hull_meV_per_atom": 81, "cohesive_energy_eV_per_atom": 3.79, "band_gap_eV": 0.0, "states_at_fermi_level_per_eV_per_atom": 0.36, "unenhanced_sommerfeld_coefficient_mJ_per_K2_per_mol_of_atoms": 0.84, "density_g_per_cm3": 12.4, "volume_Å3_per_atom": 19.11, "magnetic_order": "none", "formation_energy_with_spin_orbit_eV_per_atom": -0.396, "band_gap_with_spin_orbit_eV": 0.0, "states_at_fermi_level_with_spin_orbit_per_eV_per_atom": 0.38, "dimensions_of_bonding": 3, "is_polar": false, "nearest_neighbours_Å": {"Au–Si": 2.43, "Au–Au": 2.8, "Ca–Au": 2.97}, "neighbours": {"Ca": "13 Au at 2.97 to 3.57 Å and 2 Si at 3.17 Å", "Au1": "8 Au (2 at 2.87, 4 at 2.96 and 2 at 3.44 Å) and 4 Ca at 3.26 Å [distorted cuboctahedron]", "Au2": "1 Si at 2.59 Å, 8 Au (4 at 2.96 and 4 at 3.04 Å) and 3 Ca (1 at 2.97 and 2 at 3.50 Å)", "Au3": "3 Si (1 at 2.43 and 2 at 2.68 Å), 6 Au at 2.80 to 3.12 Å and 3 Ca (2 at 3.11 and 1 at 3.57 Å)", "Si": "7 Au (2 at 2.43, 1 at 2.59 and 4 at 2.68 Å) and 2 Ca at 3.17 Å"}, "lowest_mixture_of_other_formulas": [{"formula": "CaAu4Si2", "space_group": "Cmmm", "share_of_atoms": 0.417, "formation_energy_eV_per_atom": -0.415, "structure_is_from": "Alexandria"}, {"formula": "Ca3Au9Si2", "space_group": "Pnnm", "share_of_atoms": 0.333, "formation_energy_eV_per_atom": -0.593, "structure_is_by_analogy": true}, {"formula": "CaAu6", "space_group": "C2/c", "share_of_atoms": 0.25, "formation_energy_eV_per_atom": -0.388, "structure_is_from": "OQMD"}], "energy_above_that_mixture_meV_per_atom": 81}, "notes_on_the_results": {"notes": ["No lower state came from starting with parallel spins."]}, "run_times": {"relaxation_and_ground_state": ["The learned potential PET-MAD, first guess at the structure, which DFT may not use (12 atoms): 12 s on 4 vCPUs (Intel Xeon).", "r²SCAN single point, 5 runs (12 atoms): from 11 s (160 k-points, light settings) to 62 s (384 k-points) on 4 vCPUs (Intel Xeon), summing to 2.2 min.", "r²SCAN relaxation, 2 runs (12 atoms, 5 steps): 13 s (162 k-points) and 17 s (384 k-points) on 16 vCPUs.", "r²SCAN single point with band energies (12 atoms, 200 k-points, bands at 217 k-points): 43 s on 16 vCPUs (Intel Xeon).", "r²SCAN single point with density of states (12 atoms, 135 k-points, 1,080-point k-mesh for the density of states): 8 s on 16 vCPUs (AMD EPYC).", "r²SCAN+SOC single point with density of states (12 atoms, 135 k-points, 1,080-point k-mesh for the density of states): 36 s on 16 vCPUs (AMD EPYC).", "Together these used 41 vCPU-minutes."]}}